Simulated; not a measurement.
{"formula": "Sr2La3NpN6", "space_group": "C2/m", "property": "refractive index and optical absorption", "method": {"name": "r²SCAN by independent particles, moved to HSE06's gap, without excitons, local fields, phonons or spin–orbit coupling", "program": "dft", "known_error": "We have no test on magnets, and in our tests on 54 other crystals with direct gaps over 1.2 eV, it missed the refractive index measured below the gap by 3% on average."}, "notes": ["Spin–orbit coupling, which is left out, splits a partly filled f shell, and may change the gap and this spectrum markedly.", "The onsets share the error of HSE06's gap. We have no test on such magnets, and in our tests on four magnetic dioxides of actinides HSE06 missed the measured gap by 0.3 eV on average.", "The remaining notes are on the crystal's structure and ground state.", "A partly filled 5f shell has several states in r²SCAN, and a calculation can end in one that is up to 0.1 eV per atom above the lowest, with another gap and another ranking of the magnetic orders.", "The ground state's moments on neptunium are the spins alone, without the orbital moments that spin–orbit coupling brings. The real moments on neptunium, and their order, may be quite different, or they may vanish.", "r²SCAN puts the filled 5f levels of neptunium too high and the empty ones too low, so the real gap may be much wider than r²SCAN's.", "r²SCAN can choose the wrong magnetic order, or give one to a crystal that really has none."], "caution": "Some of these results are doubtful; see the notes after them.", "structure": {"cell": {"a": 6.431, "b": 11.106, "c": 6.396, "beta": 109.94}, "sites": [["Sr", "4g", 0, 0.1663, 0], ["La", "2c", 0, 0, 0.5], ["La", "4h", 0, 0.3415, 0.5], ["Np", "2b", 0, 0.5, 0], ["N", "4i", 0.2787, 0, 0.2703], ["N", "8j", 0.2113, 0.362, 0.2286]], "relaxed_in": "r²SCAN", "starting_structure": "a calculated one from the Alexandria database"}, "values": {"refractive_index_at_long_wavelengths": 2.74, "electronic_permittivity": 7.52, "refractive_index_at_589_nm": 2.73, "refractive_index_at_589_nm_by_polarisation": {"at 33° from a": 2.32, "along b": 2.85, "at 53° from c": 2.98}, "birefringence_at_long_wavelengths": 0.154, "birefringence_at_589_nm": 0.66, "abbe_number": null, "onset_of_direct_absorption_at_1_per_μm_eV": 1.39, "onset_above_band_gap_eV": 0.0, "onset_of_direct_absorption_at_10_per_μm_eV": 1.45, "direct_absorption_at_589_nm_per_μm": 4.4, "efficiency_of_an_ideal_solar_cell_0.5_μm_thick_by_direct_absorption_percent": 33.3}, "ground_state": {"method": "r²SCAN", "program": "dft", "energy_above_hull_meV_per_atom": 19, "magnetic_order": "antiferromagnetic", "kind_of_order_is_decided_in_this_method": false}, "notes_on_the_results": {"notes": ["Every transition is moved up by 0.99 eV, which makes the least direct gap 1.39 eV, as in HSE06. That is also its band gap.", "The transition across r²SCAN's least direct gap is weak: its Kane energy 2|p|²/m is 0.22 eV, as a mean over polarisations. No transition at that point up to 3.0 eV higher has a mean Kane energy of 1 eV. But absorption is strong just above that gap, so the transition across the least direct gap doesn't describe the edge.", "Some polarisation reaches 1 per μm at 1.39 eV, and at 1.68 eV all of them do, a spread of 0.29 eV. The first polarisation lies at 32° from c and the last along b, 90° apart.", "Up to 8 eV, the mean ε₂, smoothed by 0.1 eV, has peaks of 3.2 at 1.5 eV, 6.6 at 5.2 eV and 6.2 at 6.4 eV.", "Light of 589 nm lies above the direct gap, so the index there is the real part of a complex one, which we haven't tested and which can change fast with the wavelength. The mean index rises by 0.3621 from 656 to 486 nm, for an Abbe number of 4.8, which doesn't count, since the crystal absorbs at or near those wavelengths.", "Sunlight (AM1.5G) offers 33.3 mA/cm² above the band gap of 1.39 eV, of which a film 500 nm thick on a mirror, with no reflection at its front, absorbs 33.1. With only the radiative loss of a perfect absorber with that gap, a film's efficiency would be 33.3%. That is as uncertain as the absorption near the edge.", "The shift exceeds the gap that it corrects, so the strength of the absorption near the edge is uncertain. Where that absorption is strong, the index is uncertain too, even at long wavelengths. In a magnet one shift for all transitions is crude, and those within an ion's own shell, which colour many such crystals, are missing. With Np, spin–orbit coupling could lower the edge by anything from almost nothing to about 1.2 eV, and no value from this spectrum is corrected for that. If p, d or f levels of Np form a band edge, spin–orbit coupling mixes them, which can brighten a weak or forbidden transition, though not one that parity forbids, and can shrink the spread between polarisations. r²SCAN misplaces the f levels of La and Np, so the transitions from or to them are unreliable.", "The remaining notes are on the crystal's structure and ground state.", "The magnetic order is undecided, since the lowest states are too close to rank with confidence.", "The gap depends on the order: in r²SCAN and on the same k-points, another state, with a net moment of 2.0 μB per formula unit, has a gap that is 0.22 eV narrower."]}, "run_times": {"this_property": ["HSE06 single point with band energies (24 atoms, 24 k-points, bands at 3 k-points, spin-polarised): 22 min on 16 vCPUs (Intel Xeon).", "HSE06 single point with band energies (24 atoms, 24 k-points, bands at 3 k-points, spin-polarised): 9.9 min on 32 vCPUs (Intel Xeon).", "PBEsol+U single point, 2 runs (24 atoms, 9 k-points, spin-polarised): 24 to 79 s each on 4 vCPUs (Intel Xeon).", "PBEsol+U search for the lowest filling of the orbitals (24 atoms, 9 k-points, spin-polarised, light settings): 1.8 min on 4 vCPUs (Intel Xeon).", "r²SCAN single point with independent-particle optics, 2 runs (24 atoms, 96 k-points, spin-polarised): 2.0 min (1 k-point for the optics, 145 empty bands) and 46 min (201 empty bands, k·p interpolation between the k-points) on 16 vCPUs (Intel Xeon).", "Together these used 24 vCPU-hours."]}}